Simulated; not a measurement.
{"material": "amorphous HfSiO₄", "defect": "Ti in place of Si", "method": "These results are calculated by density functional theory, in the hybrid HSE06 unless a key names another functional. The film is modelled by 6 periodic cells, with no surface, which were chosen from 8 for a low energy, a wide gap and few dangling bonds. First the learned potential PET-MAD-S 1.6 quenched them from the melt at about 70 K/ps, with springs to keep hot anions from pairing. r²SCAN then aged each by keeping whichever of over 100 local disturbances lowered it, and r²SCAN+rVV10 relaxed it to zero stress. Plain r²SCAN then relaxed its atoms once more. Each site is a random Si atom of a cell. The film only relaxes about the defect, and isn't melted or annealed with it, so an impurity that was there during growth may be bonded otherwise. Our plane-wave PAW DFT code relaxed each charge at fixed volume and spin, first in r²SCAN (500 eV) from distorted starts and from the neighbouring charges' structures, and then in HSE06 (450 eV) from the best of those, at Γ. Spin–orbit coupling and zero-point motion are left out. Charged cells have Kumagai and Oba's correction, and vertical levels that of Gake et al., both in our own code, with the film's dielectric constants from perturbation theory in r²SCAN, at Γ in one to three of its cells.", "known_error": "In our tests, mostly on vacancies, H and main-group guests in oxides and nitrides, a site's thermodynamic level in HSE06 moved by 0.05 eV in VASP at the same structures (root mean square), by 0.2 in a cell four times as large, and by 0.2 with 60% more starts, which moved a mean of six sites by 0.1. Most hardly moved, and a few by 1 eV or more. Those starts moved HSE06's vertical levels by 0.4 eV, and formation energies in both HSE06 and r²SCAN by 0.2, apart from two sites in Si₃N₄. Where we compared them, HSE06's gaps of such cells lay from about 1.5 eV under measured ones (SiO₂ and AlN) to about 1 over (Nb₂O₅), so whether a level near an edge is in a real film's gap isn't settled.", "check_against_measurements": "In HSE06, eleven vertical levels in amorphous oxides were 0.9 eV from measured absorption, photoemission and detrapping energies (root mean square), which misses our bar of 0.6, though an absorption also has the attraction that these leave out. The error in a change was 1.2 eV, against 2.1 for predicting none. HSE06's thermodynamic levels in two silicate glasses failed against redox potentials in melts: under 80% of pairs were in order, and changes were worse than predicting none. A melt compensates each charge and these cells don't, and the errors follow the defect's charge, by about 1 eV for each unit.", "warnings": [], "definitions": "A level is the Fermi level at which two relaxed charges are equal in energy, whatever barrier lies between them. A vertical level keeps the atoms of its first charge, and has no attraction between electron and hole. Each method's edges are its own highest filled and lowest empty levels of the same cell with nothing added. They can be tail states, and they and the film's own traps can lie on the miscoordinated atoms that a fast quench leaves. U is the level at which a charge gains an electron less that at which it loses one. It is given only at sites where every carrier is on or beside the defect, and the spin on the Ti changes in both steps with no bond between anions made or broken, so its mean needn't be the difference of the mean levels. A carrier counts as spread if under about half of it lies in a sphere of 15 atoms' volume. So small a cell can't hold a shallow, hydrogen-like state. A state with no unpaired electron is spin-restricted. Each method has its own state of each charge, which is the lowest that it found, except that one with a spread carrier has to be 0.7 eV lower to count, and one with a carrier trapped elsewhere 0.5 eV. Charges that weren't tried can be lower, as the film itself can trap further carriers. A bond is any contact within 0.45 Å of the covalent radii's sum that no third atom bridges at over 80°. Formation energies have the Fermi level at the method's own valence edge, and exchange atoms with ω-Ti and Si. They leave out what the glass itself gained, where undoing the defect shows a gain. If the Ti held all the change, its formal valence would be the charge plus 4. An atom's spin or share is that in its Voronoi cell.", "charges_tried": ["+1", "0", "−1", "−2"], "site": "1 of 6", "place_angstrom": [7.26, 7.19, 0.26], "bonds_of_the_Si_that_was_there_in_r2scan": "O at 1.61, O at 1.61, O at 1.62, O at 1.62 Å", "the_host_cells_atoms_by_number_of_bonds_in_r2scan": {"Hf": {"5": 2, "6": 12, "7": 2, "8": 2}, "O": {"2": 36, "3": 31, "4": 5}, "Si": {"4": 17, "5": 1}}, "structure_before_relaxing_made_from_the_r2scan_host": {"lattice_angstrom": [[11.572, 0.355, 0.356], [0.357, 11.033, -0.283], [0.352, -0.285, 11.253]], "positions_angstrom": {"Hf1": [3.25, 3.2, 6.67], "Hf2": [8.77, 5.44, 6.01], "Hf3": [0.59, 6.2, 6.61], "Hf4": [2.67, 8.62, 6.15], "Hf5": [2.84, 6.57, 9.41], "Hf6": [0.67, 9.71, -0.12], "Hf7": [3.5, 2.41, 3.36], "Hf8": [0.32, 1.63, 1.77], "Hf9": [6.57, 3.13, 6.55], "Hf10": [3.47, 0.75, 0.31], "Hf11": [0.49, 3.52, 4.79], "Hf12": [5.27, 6.72, 6.67], "Hf13": [10.59, 7.65, 10.1], "Hf14": [1.68, 0.74, 9.2], "Hf15": [11.48, 4.37, 10.07], "Hf16": [1.31, 0.48, 5.88], "Hf17": [6.05, 4.79, 9.26], "Hf18": [9.54, 1.51, 6.75], "O19": [0.95, 11.45, 3.17], "O20": [2.25, 2.2, 5.0], "O21": [1.36, 9.3, 1.7], "O22": [9.23, 7.22, 6.86], "O23": [10.44, 0.63, 1.52], "O24": [2.72, 4.37, 1.02], "O25": [3.57, 7.61, -0.39], "O26": [12.03, 2.6, 9.55], "O27": [6.79, 7.86, 6.3], "O28": [2.51, 6.87, 7.48], "O29": [1.27, 7.74, 10.05], "O30": [8.77, 8.81, 4.76], "O31": [7.35, 1.3, 6.93], "O32": [4.82, 6.25, 8.56], "O33": [0.79, 5.78, 1.98], "O34": [4.19, 7.6, 5.08], "O35": [7.98, 6.93, 1.69], "O36": [8.7, 7.55, 10.51], "O37": [-0.24, 2.93, 3.08], "O38": [8.14, 6.01, 4.29], "O39": [10.87, 5.4, 5.78], "O40": [4.35, 8.7, 7.47], "O41": [11.38, 2.32, 6.17], "O42": [5.96, 10.83, 7.88], "O43": [2.33, 1.64, 7.45], "O44": [4.88, 3.63, 7.69], "O45": [1.59, -0.82, 7.57], "O46": [10.54, 9.04, 8.75], "O47": [7.94, 2.31, 10.97], "O48": [0.63, 8.27, 6.69], "O49": [7.37, 4.51, 2.29], "O50": [1.61, 0.21, 11.35], "O51": [9.88, 5.38, 2.55], "O52": [4.13, 5.16, 5.46], "O53": [1.75, 9.58, 4.54], "O54": [8.53, -0.8, 2.84], "O55": [9.13, 0.39, 5.13], "O56": [3.86, 10.68, 9.33], "O57": [8.26, 9.83, 7.06], "O58": [7.31, 3.33, 8.68], "O59": [2.26, 4.65, 9.83], "O60": [8.8, 3.46, 6.42], "O61": [4.78, 4.02, 10.45], "O62": [3.35, 6.24, 2.9], "O63": [3.01, 2.12, 10.37], "O64": [1.59, 4.37, 6.51], "O65": [11.44, 6.11, 8.83], "O66": [4.05, 9.95, 0.64], "O67": [9.31, 1.62, 8.73], "O68": [11.15, 5.99, 11.46], "O69": [11.04, 9.53, 3.81], "O70": [12.18, 10.65, 9.55], "O71": [4.76, 1.98, 5.74], "O72": [7.08, 1.96, 2.25], "O73": [11.33, 11.1, 6.94], "O74": [7.05, 5.64, 10.69], "O75": [2.15, 4.15, 3.54], "O76": [9.59, 4.01, 9.84], "O77": [5.38, 1.24, 0.36], "O78": [3.33, -0.32, 5.83], "O79": [6.33, 10.63, 5.29], "O80": [10.3, 9.41, 0.4], "O81": [6.86, 3.3, 4.59], "O82": [6.02, 8.14, 0.68], "O83": [4.99, 3.48, 2.77], "O84": [5.7, 8.91, 9.7], "O85": [4.37, 0.65, 3.6], "O86": [2.46, 1.77, 1.84], "O87": [7.9, 0.17, 0.53], "O88": [1.85, 6.72, 5.0], "O89": [11.48, 3.96, 0.87], "O90": [6.81, 5.27, 6.91], "Si91": [6.59, 3.31, 3.01], "Si92": [7.07, 10.86, 6.71], "Si93": [3.26, 3.67, 10.72], "Si94": [2.26, 5.2, 2.3], "Si95": [9.12, -0.37, 1.41], "Si96": [0.91, 9.81, 3.16], "Si97": [11.12, 5.43, 1.56], "Si98": [4.96, 9.76, 8.54], "Si99": [8.31, 8.41, 6.26], "Si100": [9.52, 10.05, 4.04], "Si101": [4.74, 8.7, -0.11], "Si102": [11.75, 9.94, 8.05], "Si103": [6.94, 1.49, 0.7], "Si104": [8.58, 2.77, 9.56], "Si105": [3.35, 6.29, 4.53], "Si106": [4.61, 0.39, 5.17], "Si107": [8.31, 5.74, 2.7], "Ti108": [7.26, 7.19, 0.26]}}, "gap_in_hse06_ev": 5.88, "gap_in_r2scan_ev": 4.72, "levels": [{"charges": "+1/0", "above_valence_edge_in_hse06_ev": 0.86, "below_conduction_edge_in_hse06_ev": 5.02, "above_valence_edge_in_r2scan_ev": 0.22, "notes_on_hse06": ["Here a carrier lies mainly on the film's atoms beyond the defect's first neighbours at charge +1, in a trap that the film has anyway or that the defect made."]}, {"charges": "0/−1", "above_valence_edge_in_hse06_ev": 5.36, "below_conduction_edge_in_hse06_ev": 0.52, "above_valence_edge_in_r2scan_ev": 4.72}, {"charges": "−1/−2", "above_valence_edge_in_hse06_ev": 5.31, "below_conduction_edge_in_hse06_ev": 0.57, "above_valence_edge_in_r2scan_ev": 4.35, "notes_on_hse06": ["Here a carrier lies mainly on the film's atoms beyond the defect's first neighbours at charge −2, in a trap that the film has anyway or that the defect made."]}, {"charges": "0/−2", "above_valence_edge_in_hse06_ev": 5.33, "below_conduction_edge_in_hse06_ev": 0.55, "above_valence_edge_in_r2scan_ev": 4.54, "notes_on_hse06": ["Here a carrier lies mainly on the film's atoms beyond the defect's first neighbours at charge −2, in a trap that the film has anyway or that the defect made."]}], "vertical_levels": [{"from_charge": "−1", "to_charge": "0", "above_valence_edge_in_hse06_ev": 3.97, "below_conduction_edge_in_hse06_ev": 1.91}], "states_in_hse06": [{"charge": "+1", "unpaired_electrons": 1, "carriers": "some trapped elsewhere in the film", "lowest_of_the_charges_tried_at_fermi_levels": "below 0.86 eV", "formation_energy_in_r2scan_ev": -0.62, "correction_included_in_hse06_ev": 0.26, "bonds_of_the_added_Ti": "O at 1.77, O at 1.79, O at 1.81, O at 1.83 Å", "atoms_with_most_spin": [{"atom": "O45", "spin": 0.67, "from_the_added_atom_angstrom": 7.7, "bonds": "Hf at 2.11, Hf at 2.16, Hf at 2.26 Å"}, {"atom": "O78", "spin": 0.17, "from_the_added_atom_angstrom": 7.2, "bonds": "Si at 1.62, Hf at 2.15, Hf at 2.46 Å"}, {"atom": "O70", "spin": 0.13, "from_the_added_atom_angstrom": 6.6, "bonds": "Si at 1.66, Hf at 2.10, Hf at 2.32 Å"}], "other_minima": [{"uncorrected_energy_over_this_in_hse06_ev": 0.68, "unpaired_electrons": 1, "carriers": "on or beside the defect"}], "unpaired_electrons_tried_in_either_method": [1], "starts": {"HSE06": 3, "r²SCAN": 12}, "largest_force_ev_per_angstrom": 0.024, "relaxed_positions_of_atoms_that_moved_over_0.15_angstrom": {"Hf2": [8.81, 5.41, 6.23], "Hf6": [1.17, 9.45, -0.21], "Hf10": [3.56, 0.93, 0.23], "O23": [10.32, 0.9, 1.63], "O25": [3.09, 8.33, -0.61], "O26": [11.94, 2.55, 9.72], "O29": [1.17, 7.45, 9.99], "O32": [4.97, 6.5, 8.6], "O35": [7.82, 6.96, 2.06], "O36": [8.7, 7.67, 10.68], "O38": [8.13, 5.85, 4.52], "O43": [2.23, 1.76, 7.45], "O45": [1.92, -0.65, 7.47], "O46": [10.37, 9.09, 8.81], "O47": [8.08, 2.31, 11.02], "O48": [0.7, 8.31, 6.84], "O49": [7.47, 4.44, 2.41], "O51": [9.89, 5.46, 2.71], "O54": [8.66, -0.88, 2.75], "O56": [3.93, 10.82, 9.28], "O58": [7.12, 3.17, 8.75], "O59": [1.88, 4.69, 9.9], "O61": [4.26, 4.79, 10.22], "O63": [3.09, 2.29, 10.31], "O65": [11.26, 6.11, 8.83], "O66": [4.13, 10.2, 0.72], "O68": [10.91, 5.93, 11.5], "O70": [12.5, 10.42, 9.34], "O71": [4.77, 1.95, 5.93], "O74": [7.09, 5.39, 10.67], "O76": [9.49, 4.0, 9.6], "O77": [5.48, 1.33, 0.27], "O80": [10.62, 9.58, 0.34], "O82": [5.48, 7.88, 0.65], "O85": [4.36, 0.8, 3.66], "O90": [6.82, 5.25, 7.09], "Si93": [3.04, 3.84, 10.7], "Si95": [9.27, -0.32, 1.37], "Si101": [4.57, 8.92, -0.12], "Si102": [11.56, 9.86, 8.09], "Si107": [8.3, 5.7, 2.93], "Ti108": [7.12, 7.12, 0.4]}}, {"charge": "0", "unpaired_electrons": 0, "lowest_of_the_charges_tried_at_fermi_levels": "above 0.86 eV and below 5.33 eV", "formation_energy_in_r2scan_ev": -0.4, "bonds_of_the_added_Ti": "O at 1.76, O at 1.78, O at 1.82, O at 1.83 Å", "unpaired_electrons_tried_in_either_method": [0], "starts": {"HSE06": 1, "r²SCAN": 10}, "largest_force_ev_per_angstrom": 0.036, "relaxed_positions_of_atoms_that_moved_over_0.15_angstrom": {"Hf2": [8.8, 5.41, 6.22], "Hf6": [1.07, 9.45, -0.21], "Hf7": [3.48, 2.61, 3.23], "Hf10": [3.53, 0.95, 0.22], "Hf16": [1.44, 0.51, 5.78], "O23": [10.36, 0.83, 1.6], "O25": [3.07, 8.38, -0.63], "O29": [1.14, 7.44, 10.02], "O32": [4.97, 6.54, 8.59], "O33": [0.75, 5.87, 1.85], "O35": [7.82, 6.97, 2.05], "O36": [8.64, 7.62, 10.65], "O38": [8.13, 5.88, 4.51], "O45": [1.76, -0.67, 7.44], "O46": [10.33, 9.02, 8.84], "O48": [0.64, 8.25, 6.9], "O49": [7.53, 4.44, 2.39], "O51": [9.92, 5.49, 2.72], "O56": [3.91, 10.84, 9.25], "O58": [7.13, 3.21, 8.75], "O59": [1.88, 4.7, 9.94], "O61": [4.25, 4.84, 10.21], "O62": [3.25, 6.37, 2.92], "O63": [3.13, 2.33, 10.33], "O65": [11.25, 6.07, 8.84], "O66": [4.16, 10.22, 0.72], "O68": [10.88, 5.9, 11.49], "O70": [12.34, 10.41, 9.48], "O71": [4.82, 1.99, 5.9], "O73": [11.25, 11.02, 7.06], "O74": [7.06, 5.35, 10.7], "O76": [9.49, 4.01, 9.64], "O77": [5.46, 1.35, 0.26], "O78": [3.36, -0.2, 5.58], "O80": [10.54, 9.51, 0.38], "O82": [5.45, 7.88, 0.6], "O83": [5.05, 3.61, 2.71], "O84": [5.69, 9.08, 9.72], "O85": [4.51, 0.97, 3.56], "O90": [6.81, 5.28, 7.07], "Si93": [3.06, 3.87, 10.72], "Si101": [4.55, 8.95, -0.15], "Si102": [11.52, 9.84, 8.14], "Si106": [4.69, 0.53, 5.09], "Si107": [8.33, 5.73, 2.92], "Ti108": [7.08, 7.1, 0.4]}}, {"charge": "−1", "unpaired_electrons": 1, "carriers": "on or beside the defect", "formation_energy_in_r2scan_ev": 4.32, "correction_included_in_hse06_ev": 0.07, "bonds_of_the_added_Ti": "O at 1.86, O at 1.89, O at 1.91, O at 1.92 Å", "atoms_with_most_spin": [{"atom": "Ti108", "spin": 0.86}], "other_minima": [{"uncorrected_energy_over_this_in_hse06_ev": -0.25, "unpaired_electrons": 1, "carriers": "some trapped elsewhere in the film"}], "unpaired_electrons_tried_in_either_method": [1], "starts": {"HSE06": 3, "r²SCAN": 15}, "largest_force_ev_per_angstrom": 0.017, "relaxed_positions_of_atoms_that_moved_over_0.15_angstrom": {"Hf2": [8.82, 5.39, 6.25], "Hf6": [1.09, 9.42, -0.21], "Hf10": [3.55, 0.92, 0.24], "O21": [1.49, 9.22, 1.72], "O23": [10.35, 0.85, 1.61], "O25": [3.04, 8.42, -0.68], "O26": [11.99, 2.51, 9.69], "O29": [1.16, 7.4, 10.04], "O32": [4.94, 6.51, 8.56], "O35": [7.89, 7.18, 2.2], "O36": [8.73, 7.59, 10.66], "O38": [8.19, 5.88, 4.55], "O45": [1.78, -0.7, 7.47], "O46": [10.35, 9.06, 8.82], "O48": [0.65, 8.26, 6.88], "O49": [7.36, 4.64, 2.41], "O56": [3.95, 10.83, 9.28], "O58": [7.12, 3.17, 8.72], "O59": [1.88, 4.66, 9.9], "O61": [4.25, 4.81, 10.21], "O62": [3.23, 6.33, 2.93], "O63": [3.13, 2.29, 10.33], "O65": [11.26, 6.05, 8.82], "O66": [4.18, 10.2, 0.73], "O67": [9.19, 1.52, 8.71], "O68": [10.92, 5.87, 11.48], "O70": [12.37, 10.4, 9.5], "O74": [7.1, 5.41, 10.56], "O76": [9.51, 3.98, 9.56], "O77": [5.47, 1.38, 0.31], "O78": [3.35, -0.24, 5.62], "O80": [10.55, 9.53, 0.39], "O82": [5.24, 7.72, 0.67], "O85": [4.5, 0.87, 3.56], "O90": [6.81, 5.26, 7.06], "Si93": [3.05, 3.84, 10.71], "Si101": [4.54, 8.88, -0.11], "Si102": [11.56, 9.85, 8.14], "Si107": [8.3, 5.85, 2.93], "Ti108": [7.06, 7.13, 0.49]}}, {"charge": "−2", "unpaired_electrons": 2, "carriers": "some trapped elsewhere in the film", "lowest_of_the_charges_tried_at_fermi_levels": "above 5.33 eV", "formation_energy_in_r2scan_ev": 8.67, "correction_included_in_hse06_ev": 0.43, "bonds_of_the_added_Ti": "O at 1.87, O at 1.88, O at 1.91, O at 1.92 Å", "atoms_with_most_spin": [{"atom": "Ti108", "spin": 0.87}, {"atom": "Hf1", "spin": 0.43, "from_the_added_atom_angstrom": 7.6, "bonds": "O at 1.98, O at 2.03, O at 2.08, O at 2.18, O at 2.24, O at 2.58 Å"}, {"atom": "Hf7", "spin": 0.21, "from_the_added_atom_angstrom": 6.6, "bonds": "O at 1.95, O at 1.97, O at 2.00, O at 2.11, O at 2.21 Å"}], "other_minima": [{"uncorrected_energy_over_this_in_hse06_ev": 0.12, "unpaired_electrons": 0}], "unpaired_electrons_tried_in_either_method": [0, 2], "starts": {"HSE06": 4, "r²SCAN": 27}, "largest_force_ev_per_angstrom": 0.011, "relaxed_positions_of_atoms_that_moved_over_0.15_angstrom": {"Hf2": [8.8, 5.37, 6.25], "Hf6": [1.08, 9.43, -0.23], "Hf10": [3.5, 0.93, 0.33], "O19": [0.9, 11.39, 3.04], "O20": [2.11, 2.1, 4.93], "O23": [10.3, 0.88, 1.52], "O25": [3.03, 8.39, -0.64], "O26": [11.98, 2.55, 9.71], "O29": [1.16, 7.45, 9.97], "O31": [7.35, 1.21, 6.81], "O32": [4.94, 6.52, 8.58], "O35": [7.82, 7.13, 2.19], "O38": [8.16, 5.84, 4.54], "O44": [4.82, 3.76, 7.59], "O51": [9.85, 5.49, 2.65], "O52": [4.19, 5.34, 5.43], "O56": [3.93, 10.82, 9.32], "O58": [7.09, 3.13, 8.72], "O59": [1.86, 4.68, 9.89], "O61": [4.24, 4.77, 10.16], "O63": [3.09, 2.27, 10.34], "O65": [11.28, 6.05, 8.77], "O66": [4.15, 10.19, 0.77], "O67": [9.18, 1.52, 8.7], "O68": [10.93, 5.93, 11.46], "O70": [12.35, 10.5, 9.58], "O71": [4.81, 1.75, 6.1], "O74": [7.08, 5.42, 10.53], "O76": [9.48, 3.97, 9.57], "O79": [6.27, 10.47, 5.3], "O80": [10.54, 9.52, 0.37], "O81": [6.69, 3.22, 4.62], "O82": [5.26, 7.72, 0.71], "O84": [5.67, 9.0, 9.82], "O85": [4.44, 0.81, 3.73], "O90": [6.82, 5.26, 7.07], "Si93": [3.02, 3.84, 10.69], "Si101": [4.51, 8.87, -0.06], "Si107": [8.28, 5.82, 2.92], "Ti108": [7.07, 7.15, 0.43]}}]}